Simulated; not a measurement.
{"material": "amorphous Ho₂Ti₂O₇ on 4H-SiC", "family": "amorphous insulators on GaN and silicon carbide", "design": {"channel": "4H-SiC", "host": "Ti", "guest": "Ho", "share": 0.5, "nitrogen": 0}, "what": "one periodic stack of amorphous Ho₂Ti₂O₇ and 4H-SiC(0001), with two interfaces", "formula": "Ho18Ti18C120H24O75Si120", "method": "Quenched from the melt with the learned potential PET-MAD, and partly relaxed in r²SCAN (our DFT code) with the channel's inner planes held. The barriers use this stack's line-up, HSE06 edges for the channel, and dielectric-dependent PBE0 edges for the vibrating glass. The channel is two mirrored halves, whose backs are capped with hydrogen and face each other across a gap.", "check_against_measurements": {"summary": "Barriers for holes were compared with 18 photoemission values from three groups, mostly of simple oxides on GaN. A change of insulator within one group's values was 0.63 eV off, against 1.03 eV for predicting no change, but among the metal oxides alone it was hardly better than predicting no change. Barriers for electrons failed the same check (1.6 eV off, no better than no change), and oxynitrides, the interface's own dipole and the other properties are unchecked.", "properties": {"barrier for holes": {"bar": "missed, with an error in a change of 0.63 eV, where 0.5 was allowed and predicting no change gives 1.03", "least_change_taken_as_resolved": "0.65 eV"}}, "failed": {"barrier for electrons": "an error in a change of 1.63 eV, against a bar of 0.50 and 1.60 for predicting no change"}}, "known_limit": "Against 12 measured cases on GaN and SiC, ten of this method's conduction edges were within about 0.8 eV, as often high as low. MgO's was about 3 eV too low, and that of an oxide of Al and Ti 1.5 eV too high. So a change in the barrier for electrons between insulators was no better than predicting none. Where our DFT code holds a lanthanide's 4f shell in the core, it uses pslibrary's PAW files with an added f projector. That projector was set by agreement with VASP, so a repeat in VASP isn't wholly independent.", "caveats": ["The learned potential treated Ho as Y. DFT has Ho with its 4f shell in the core, so the edges leave out any 4f levels.", "By our own rule, a cell is partly crystallised if its cations' strongest Bragg peak is over half a perfect crystal's. Glassy ones have 0.15 to 0.4 of it, and some lie between.", "The hybrid's gaps of these glasses can miss those of real films by about 2 eV either way. Silica's is 9.9 eV against a measured 8.9 (Afanas'ev and Stesmans, 2000), and MgO's barriers on GaN are 2.3 eV for holes and 0.1 for electrons, against a measured 1.2 and 2.8 (Supardan and colleagues, 2019)."], "quench_ps": 13.8, "partly_crystallised": false, "strongest_bragg_peak_of_the_cations": 0.259, "barriers_ev": {"electrons": -0.019, "holes": 2.088}, "r2scan_gap_at_one_k_point_ev": 1.506, "largest_force_left_ev_angstrom": 0.079, "structure_from_learned_potential": {"lattice_angstrom": [[9.228, 5.328, 0.0], [-9.228, 5.328, 0.0], [0.0, 0.0, 44.504]], "sites_fractional": [["Si", 0.9957, 0.5011, 0.616], ["Si", 0.1694, 0.8376, 0.6164], ["Si", 0.0001, 0.0037, 0.6143], ["Si", 0.1657, 0.3346, 0.6167], ["Si", 0.3342, 0.668, 0.6159], ["Si", 0.3312, 0.1664, 0.6161], ["Si", 0.5014, 0.5056, 0.6173], ["Si", 0.6644, 0.8352, 0.6149], ["Si", 0.4985, 0.0007, 0.6146], ["Si", 0.664, 0.3298, 0.6158], ["Si", 0.8294, 0.6694, 0.6159], ["Si", 0.8297, 0.1671, 0.6159], ["C", 0.166, 0.6678, 0.6025], ["C", 0.3331, 0.0018, 0.6012], ["C", 0.1673, 0.1692, 0.6014], ["C", 0.3338, 0.5018, 0.6022], ["C", 0.4984, 0.8346, 0.6012], ["C", 0.4989, 0.3357, 0.6032], ["C", 0.6655, 0.6693, 0.6013], ["C", 0.8317, 0.0013, 0.6016], ["C", 0.6642, 0.166, 0.6008], ["C", 0.8292, 0.501, 0.6021], ["C", 0.9999, 0.8339, 0.6025], ["C", 0.9978, 0.3344, 0.6025], ["Si", 0.1666, 0.6668, 0.5596], ["Si", 0.3332, 0.0003, 0.559], ["Si", 0.1671, 0.1674, 0.5592], ["Si", 0.3335, 0.5003, 0.5597], ["Si", 0.4995, 0.8333, 0.5589], ["Si", 0.4996, 0.3339, 0.5599], ["Si", 0.6662, 0.6668, 0.5591], ["Si", 0.8329, 0.0003, 0.5591], ["Si", 0.6662, 0.1666, 0.5589], ["Si", 0.8324, 0.5001, 0.5594], ["Si", 0.0, 0.8331, 0.5595], ["Si", 0.9997, 0.3336, 0.5597], ["C", 0.1667, 0.5, 0.5452], ["C", 0.3333, 0.8333, 0.5452], ["C", 0.1667, 1.0, 0.5452], ["C", 0.3333, 0.3333, 0.5452], ["C", 0.5, 0.6667, 0.5452], ["C", 0.5, 0.1667, 0.5452], ["C", 0.6667, 0.5, 0.5452], ["C", 0.8333, 0.8333, 0.5452], ["C", 0.6667, 1.0, 0.5452], ["C", 0.8333, 0.3333, 0.5452], ["C", 0.0, 0.6667, 0.5452], ["C", 0.0, 0.1667, 0.5452], ["Si", 0.1667, 0.5, 0.5026], ["Si", 0.3333, 0.8333, 0.5026], ["Si", 0.1667, 1.0, 0.5026], ["Si", 0.3333, 0.3333, 0.5026], ["Si", 0.5, 0.6667, 0.5026], ["Si", 0.5, 0.1667, 0.5026], ["Si", 0.6667, 0.5, 0.5026], ["Si", 0.8333, 0.8333, 0.5026], ["Si", 0.6667, 1.0, 0.5026], ["Si", 0.8333, 0.3333, 0.5026], ["Si", 0.0, 0.6667, 0.5026], ["Si", 0.0, 0.1667, 0.5026], ["C", 0.1667, 0.6667, 0.4884], ["C", 0.3333, 0.0, 0.4884], ["C", 0.1667, 0.1667, 0.4884], ["C", 0.3333, 0.5, 0.4884], ["C", 0.5, 0.8333, 0.4884], ["C", 0.5, 0.3333, 0.4884], ["C", 0.6667, 0.6667, 0.4884], ["C", 0.8333, 0.0, 0.4884], ["C", 0.6667, 0.1667, 0.4884], ["C", 0.8333, 0.5, 0.4884], ["C", 0.0, 0.8333, 0.4884], ["C", 0.0, 0.3333, 0.4884], ["Si", 0.1667, 0.6667, 0.446], ["Si", 0.3333, 0.0, 0.446], ["Si", 0.1667, 0.1667, 0.446], ["Si", 0.3333, 0.5, 0.446], ["Si", 0.5, 0.8333, 0.446], ["Si", 0.5, 0.3333, 0.446], ["Si", 0.6667, 0.6667, 0.446], ["Si", 0.8333, 0.0, 0.446], ["Si", 0.6667, 0.1667, 0.446], ["Si", 0.8333, 0.5, 0.446], ["Si", 0.0, 0.8333, 0.446], ["Si", 0.0, 0.3333, 0.446], ["C", 1.0, 0.5, 0.432], ["C", 0.1667, 0.8333, 0.432], ["C", 0.0, 0.0, 0.432], ["C", 0.1667, 0.3333, 0.432], ["C", 0.3333, 0.6667, 0.432], ["C", 0.3333, 0.1667, 0.432], ["C", 0.5, 0.5, 0.432], ["C", 0.6667, 0.8333, 0.432], ["C", 0.5, 1.0, 0.432], ["C", 0.6667, 0.3333, 0.432], ["C", 0.8333, 0.6667, 0.432], ["C", 0.8333, 0.1667, 0.432], ["Si", 1.0, 0.5, 0.3895], ["Si", 0.1667, 0.8333, 0.3895], ["Si", 0.0, 0.0, 0.3895], ["Si", 0.1667, 0.3333, 0.3895], ["Si", 0.3333, 0.6667, 0.3895], ["Si", 0.3333, 0.1667, 0.3895], ["Si", 0.5, 0.5, 0.3895], ["Si", 0.6667, 0.8333, 0.3895], ["Si", 0.5, 1.0, 0.3895], ["Si", 0.6667, 0.3333, 0.3895], ["Si", 0.8333, 0.6667, 0.3895], ["Si", 0.8333, 0.1667, 0.3895], ["C", 0.1667, 0.6667, 0.3753], ["C", 0.3333, 0.0, 0.3753], ["C", 0.1667, 0.1667, 0.3753], ["C", 0.3333, 0.5, 0.3753], ["C", 0.5, 0.8333, 0.3753], ["C", 0.5, 0.3333, 0.3753], ["C", 0.6667, 0.6667, 0.3753], ["C", 0.8333, 0.0, 0.3753], ["C", 0.6667, 0.1667, 0.3753], ["C", 0.8333, 0.5, 0.3753], ["C", 0.0, 0.8333, 0.3753], ["C", 0.0, 0.3333, 0.3753], ["H", 0.1667, 0.6667, 0.3513], ["H", 0.3333, 0.0, 0.3513], ["H", 0.1667, 0.1667, 0.3513], ["H", 0.3333, 0.5, 0.3513], ["H", 0.5, 0.8333, 0.3513], ["H", 0.5, 0.3333, 0.3513], ["H", 0.6667, 0.6667, 0.3513], ["H", 0.8333, 0.0, 0.3513], ["H", 0.6667, 0.1667, 0.3513], ["H", 0.8333, 0.5, 0.3513], ["H", 0.0, 0.8333, 0.3513], ["H", 0.0, 0.3333, 0.3513], ["Si", 0.996, 0.5064, 0.9976], ["Si", 0.1678, 0.8396, 0.9993], ["Si", 0.0024, 0.0099, 0.001], ["Si", 0.1697, 0.3404, 0.0017], ["Si", 0.3324, 0.6708, 0.9991], ["Si", 0.3327, 0.1708, 0.0011], ["Si", 0.5003, 0.5011, 0.0013], ["Si", 0.6642, 0.8347, 0.9986], ["Si", 0.4969, 0.0048, 0.9979], ["Si", 0.6668, 0.3374, 0.9999], ["Si", 0.8314, 0.6702, 1.0], ["Si", 0.8322, 0.1673, 0.9989], ["C", 0.1642, 0.6699, 0.0127], ["C", 0.3328, 0.004, 0.0142], ["C", 0.1683, 0.1721, 0.0154], ["C", 0.3359, 0.5061, 0.0148], ["C", 0.4997, 0.8388, 0.0128], ["C", 0.5003, 0.3348, 0.0146], ["C", 0.6659, 0.6698, 0.0141], ["C", 0.8313, 0.001, 0.0139], ["C", 0.6655, 0.1696, 0.0132], ["C", 0.8316, 0.5037, 0.0139], ["C", 0.9996, 0.8379, 0.0132], ["C", 0.9988, 0.3387, 0.0126], ["Si", 0.166, 0.667, 0.0558], ["Si", 0.3335, 0.0004, 0.0565], ["Si", 0.167, 0.1673, 0.0572], ["Si", 0.334, 0.5014, 0.0568], ["Si", 0.5002, 0.8347, 0.0557], ["Si", 0.5002, 0.3333, 0.0569], ["Si", 0.6666, 0.6675, 0.0565], ["Si", 0.8325, 0.9999, 0.0563], ["Si", 0.6662, 0.1668, 0.0559], ["Si", 0.8332, 0.5004, 0.0564], ["Si", 0.9999, 0.8339, 0.0562], ["Si", 0.9994, 0.3346, 0.0558], ["C", 0.1667, 0.5, 0.0706], ["C", 0.3333, 0.8333, 0.0706], ["C", 0.1667, 1.0, 0.0706], ["C", 0.3333, 0.3333, 0.0706], ["C", 0.5, 0.6667, 0.0706], ["C", 0.5, 0.1667, 0.0706], ["C", 0.6667, 0.5, 0.0706], ["C", 0.8333, 0.8333, 0.0706], ["C", 0.6667, 1.0, 0.0706], ["C", 0.8333, 0.3333, 0.0706], ["C", 0.0, 0.6667, 0.0706], ["C", 0.0, 0.1667, 0.0706], ["Si", 0.1667, 0.5, 0.1132], ["Si", 0.3333, 0.8333, 0.1132], ["Si", 0.1667, 1.0, 0.1132], ["Si", 0.3333, 0.3333, 0.1132], ["Si", 0.5, 0.6667, 0.1132], ["Si", 0.5, 0.1667, 0.1132], ["Si", 0.6667, 0.5, 0.1132], ["Si", 0.8333, 0.8333, 0.1132], ["Si", 0.6667, 1.0, 0.1132], ["Si", 0.8333, 0.3333, 0.1132], ["Si", 0.0, 0.6667, 0.1132], ["Si", 0.0, 0.1667, 0.1132], ["C", 0.1667, 0.6667, 0.1273], ["C", 0.3333, 0.0, 0.1273], ["C", 0.1667, 0.1667, 0.1273], ["C", 0.3333, 0.5, 0.1273], ["C", 0.5, 0.8333, 0.1273], ["C", 0.5, 0.3333, 0.1273], ["C", 0.6667, 0.6667, 0.1273], ["C", 0.8333, 0.0, 0.1273], ["C", 0.6667, 0.1667, 0.1273], ["C", 0.8333, 0.5, 0.1273], ["C", 0.0, 0.8333, 0.1273], ["C", 0.0, 0.3333, 0.1273], ["Si", 0.1667, 0.6667, 0.1697], ["Si", 0.3333, 0.0, 0.1697], ["Si", 0.1667, 0.1667, 0.1697], ["Si", 0.3333, 0.5, 0.1697], ["Si", 0.5, 0.8333, 0.1697], ["Si", 0.5, 0.3333, 0.1697], ["Si", 0.6667, 0.6667, 0.1697], ["Si", 0.8333, 0.0, 0.1697], ["Si", 0.6667, 0.1667, 0.1697], ["Si", 0.8333, 0.5, 0.1697], ["Si", 0.0, 0.8333, 0.1697], ["Si", 0.0, 0.3333, 0.1697], ["C", 1.0, 0.5, 0.1838], ["C", 0.1667, 0.8333, 0.1838], ["C", 0.0, 0.0, 0.1838], ["C", 0.1667, 0.3333, 0.1838], ["C", 0.3333, 0.6667, 0.1838], ["C", 0.3333, 0.1667, 0.1838], ["C", 0.5, 0.5, 0.1838], ["C", 0.6667, 0.8333, 0.1838], ["C", 0.5, 1.0, 0.1838], ["C", 0.6667, 0.3333, 0.1838], ["C", 0.8333, 0.6667, 0.1838], ["C", 0.8333, 0.1667, 0.1838], ["Si", 1.0, 0.5, 0.2263], ["Si", 0.1667, 0.8333, 0.2263], ["Si", 0.0, 0.0, 0.2263], ["Si", 0.1667, 0.3333, 0.2263], ["Si", 0.3333, 0.6667, 0.2263], ["Si", 0.3333, 0.1667, 0.2263], ["Si", 0.5, 0.5, 0.2263], ["Si", 0.6667, 0.8333, 0.2263], ["Si", 0.5, 1.0, 0.2263], ["Si", 0.6667, 0.3333, 0.2263], ["Si", 0.8333, 0.6667, 0.2263], ["Si", 0.8333, 0.1667, 0.2263], ["C", 0.1667, 0.6667, 0.2405], ["C", 0.3333, 0.0, 0.2405], ["C", 0.1667, 0.1667, 0.2405], ["C", 0.3333, 0.5, 0.2405], ["C", 0.5, 0.8333, 0.2405], ["C", 0.5, 0.3333, 0.2405], ["C", 0.6667, 0.6667, 0.2405], ["C", 0.8333, 0.0, 0.2405], ["C", 0.6667, 0.1667, 0.2405], ["C", 0.8333, 0.5, 0.2405], ["C", 0.0, 0.8333, 0.2405], ["C", 0.0, 0.3333, 0.2405], ["H", 0.1667, 0.6667, 0.2645], ["H", 0.3333, 0.0, 0.2645], ["H", 0.1667, 0.1667, 0.2645], ["H", 0.3333, 0.5, 0.2645], ["H", 0.5, 0.8333, 0.2645], ["H", 0.5, 0.3333, 0.2645], ["H", 0.6667, 0.6667, 0.2645], ["H", 0.8333, 0.0, 0.2645], ["H", 0.6667, 0.1667, 0.2645], ["H", 0.8333, 0.5, 0.2645], ["H", 0.0, 0.8333, 0.2645], ["H", 0.0, 0.3333, 0.2645], ["Ti", 0.1644, 0.2041, 0.9385], ["Ti", 0.578, 0.9257, 0.802], ["O", 0.6679, 0.3136, 0.6526], ["O", 0.6582, 0.9999, 0.7008], ["Ti", 0.2457, 0.5747, 0.8658], ["O", 0.1723, 0.3369, 0.6527], ["O", 0.1979, 0.531, 0.7158], ["O", 0.7875, 0.4771, 0.763], ["Ho", 0.6887, 0.1779, 0.9315], ["Ti", 0.343, 0.0272, 0.6806], ["Ti", 0.7075, 0.6118, 0.8759], ["O", 0.1386, 0.6495, 0.7651], ["O", 0.8504, 0.0012, 0.8905], ["Ho", 0.2271, 0.1518, 0.7475], ["Ho", 0.8206, 0.0246, 0.7393], ["O", 0.0462, 0.2276, 0.9149], ["O", 0.0821, 0.6011, 0.861], ["O", 0.913, 0.2334, 0.7693], ["Ti", 0.6783, 0.6957, 0.6813], ["O", 0.6589, 0.4786, 0.9131], ["O", 0.3606, 0.8475, 0.7025], ["O", 0.6624, 0.8196, 0.9616], ["O", 0.6626, 0.725, 0.904], ["O", 0.9225, 0.7053, 0.9072], ["Ho", 0.8037, 0.4941, 0.6836], ["O", 0.2875, 0.9078, 0.8985], ["O", 0.8875, 0.254, 0.8537], ["O", 0.2181, 0.9115, 0.8373], ["O", 0.9081, 0.4264, 0.8127], ["O", 0.4854, 0.0181, 0.961], ["O", 0.6665, 0.3459, 0.962], ["O", 0.4284, 0.5704, 0.7711], ["Ho", 0.4596, 0.6279, 0.9329], ["O", 0.9852, 0.6273, 0.713], ["O", 0.5895, 0.7731, 0.822], ["O", 0.8357, 0.7785, 0.8545], ["O", 0.4971, 0.9968, 0.6525], ["O", 0.5045, 0.4891, 0.9644], ["O", 0.9734, 0.5203, 0.9609], ["Ho", 0.9819, 0.4442, 0.7437], ["O", 0.5148, 0.5262, 0.6543], ["Ti", 0.4524, 0.5573, 0.8118], ["Ho", 0.5514, 0.4552, 0.7524], ["Ho", 0.343, 0.307, 0.8638], ["O", 0.0387, 0.143, 0.7142], ["O", 0.3301, 0.1496, 0.6529], ["O", 0.3917, 0.8628, 0.788], ["Ti", 0.8021, 0.5242, 0.8026], ["O", 0.8374, 0.86, 0.7016], ["O", 0.3444, 0.6781, 0.6533], ["O", 0.3537, 0.355, 0.9163], ["Ti", 0.3016, 0.9982, 0.9352], ["O", 0.3329, 0.1777, 0.9633], ["O", 0.3639, 0.3447, 0.7222], ["Ho", 0.6295, 0.8654, 0.8701], ["O", 0.1079, 0.1125, 0.8592], ["O", 0.3975, 0.6908, 0.8895], ["O", 0.4918, 0.942, 0.8423], ["Ho", 0.1723, 0.7183, 0.8123], ["O", 0.175, 0.9856, 0.7072], ["Ho", 0.0275, 0.7869, 0.7512], ["Ti", 0.6862, 0.1705, 0.6809], ["O", 0.2096, 0.9639, 0.7717], ["O", 0.7695, 0.491, 0.8509], ["O", 0.3431, 0.3708, 0.8177], ["O", 0.1553, 0.034, 0.9176], ["O", 0.6521, 0.5738, 0.7993], ["O", 0.601, 0.035, 0.8934], ["Ti", 0.4465, 0.027, 0.8728], ["O", 0.8117, 0.6711, 0.6533], ["O", 0.1813, 0.8621, 0.9626], ["O", 0.1875, 0.851, 0.6532], ["O", 0.0142, 0.0344, 0.9644], ["O", 0.6411, 0.1382, 0.799], ["Ti", 0.8979, 0.434, 0.8631], ["O", 0.6686, 0.5638, 0.7075], ["O", 0.8223, 0.1558, 0.9628], ["O", 0.0029, 0.0129, 0.6507], ["Ho", 0.813, 0.8285, 0.8062], ["O", 0.1794, 0.3883, 0.8707], ["Ti", 0.5092, 0.8463, 0.6802], ["O", 0.8307, 0.6721, 0.9626], ["Ho", 0.159, 0.6639, 0.6821], ["O", 0.8542, 0.4027, 0.9039], ["O", 0.9862, 0.5129, 0.6525], ["O", 0.5353, 0.5412, 0.858], ["Ho", 0.3696, 0.7174, 0.748], ["O", 0.3341, 0.6678, 0.9631], ["Ho", 0.3929, 0.0772, 0.804], ["Ti", 0.0191, 0.0015, 0.6901], ["O", 0.6249, 0.8828, 0.7651], ["O", 0.4309, 0.2468, 0.7725], ["Ho", 0.8533, 0.8673, 0.9326], ["O", 0.1844, 0.3402, 0.9655], ["O", 0.9495, 0.7097, 0.8006], ["O", 0.5139, 0.6996, 0.7019], ["O", 0.9253, 0.9212, 0.763], ["Ho", 0.0811, 0.8946, 0.8738], ["Ti", 0.992, 0.1745, 0.8756], ["Ti", 0.5035, 0.3446, 0.9356], ["O", 0.5033, 0.1475, 0.6987], ["Ho", 0.3204, 0.4515, 0.6876], ["O", 0.8108, 0.3084, 0.7063], ["Ti", 0.8321, 0.2154, 0.8073], ["Ti", 0.8576, 0.5503, 0.933], ["O", 0.7995, 0.0307, 0.817], ["O", 0.4729, 0.1762, 0.9158], ["O", 0.4479, 0.1773, 0.8525], ["O", 0.809, 0.1612, 0.6522], ["O", 0.3029, 0.609, 0.8268], ["O", 0.65, 0.8284, 0.6521]]}, "structure_after_r2scan": {"lattice_angstrom": [[9.228, 5.328, 0.0], [-9.228, 5.328, 0.0], [0.0, 0.0, 44.504]], "sites_fractional": [["Si", 0.998, 0.4997, 0.616], ["Si", 0.1705, 0.8343, 0.6165], ["Si", 0.0016, 0.0019, 0.615], ["Si", 0.1675, 0.333, 0.6171], ["Si", 0.336, 0.6657, 0.6159], ["Si", 0.3328, 0.1638, 0.6163], ["Si", 0.5025, 0.5026, 0.6169], ["Si", 0.6662, 0.8326, 0.6151], ["Si", 0.5003, 0.9981, 0.6147], ["Si", 0.6657, 0.3276, 0.6162], ["Si", 0.8308, 0.6666, 0.6157], ["Si", 0.8315, 0.1654, 0.6161], ["C", 0.1678, 0.6659, 0.6024], ["C", 0.3345, 0.9994, 0.6014], ["C", 0.1685, 0.1672, 0.6019], ["C", 0.3349, 0.4996, 0.6022], ["C", 0.5002, 0.8325, 0.6014], ["C", 0.5002, 0.3332, 0.6034], ["C", 0.6668, 0.6671, 0.6013], ["C", 0.8334, 0.9996, 0.602], ["C", 0.6656, 0.1641, 0.601], ["C", 0.8308, 0.4989, 0.6022], ["C", 0.0011, 0.8324, 0.6028], ["C", 0.9996, 0.3328, 0.6027], ["Si", 0.167, 0.6664, 0.5596], ["Si", 0.3334, 0.9999, 0.5591], ["Si", 0.1673, 0.1671, 0.5595], ["Si", 0.3336, 0.4998, 0.5596], ["Si", 0.4999, 0.833, 0.559], ["Si", 0.4998, 0.3334, 0.5599], ["Si", 0.6664, 0.6665, 0.5591], ["Si", 0.8332, 1.0, 0.5593], ["Si", 0.6663, 0.1662, 0.559], ["Si", 0.8325, 0.4996, 0.5595], ["Si", 0.0003, 0.8329, 0.5596], ["Si", 1.0, 0.3332, 0.5598], ["C", 0.1667, 0.5, 0.5452], ["C", 0.3333, 0.8333, 0.5452], ["C", 0.1667, 1.0, 0.5452], ["C", 0.3333, 0.3333, 0.5452], ["C", 0.5, 0.6667, 0.5452], ["C", 0.5, 0.1667, 0.5452], ["C", 0.6667, 0.5, 0.5452], ["C", 0.8333, 0.8333, 0.5452], ["C", 0.6667, 1.0, 0.5452], ["C", 0.8333, 0.3333, 0.5452], ["C", 0.0, 0.6667, 0.5452], ["C", 0.0, 0.1667, 0.5452], ["Si", 0.1667, 0.5, 0.5026], ["Si", 0.3333, 0.8333, 0.5026], ["Si", 0.1667, 1.0, 0.5026], ["Si", 0.3333, 0.3333, 0.5026], ["Si", 0.5, 0.6667, 0.5026], ["Si", 0.5, 0.1667, 0.5026], ["Si", 0.6667, 0.5, 0.5026], ["Si", 0.8333, 0.8333, 0.5026], ["Si", 0.6667, 1.0, 0.5026], ["Si", 0.8333, 0.3333, 0.5026], ["Si", 0.0, 0.6667, 0.5026], ["Si", 0.0, 0.1667, 0.5026], ["C", 0.1667, 0.6667, 0.4884], ["C", 0.3333, 0.0, 0.4884], ["C", 0.1667, 0.1667, 0.4884], ["C", 0.3333, 0.5, 0.4884], ["C", 0.5, 0.8333, 0.4884], ["C", 0.5, 0.3333, 0.4884], ["C", 0.6667, 0.6667, 0.4884], ["C", 0.8333, 0.0, 0.4884], ["C", 0.6667, 0.1667, 0.4884], ["C", 0.8333, 0.5, 0.4884], ["C", 0.0, 0.8333, 0.4884], ["C", 0.0, 0.3333, 0.4884], ["Si", 0.1667, 0.6667, 0.446], ["Si", 0.3333, 0.0, 0.446], ["Si", 0.1667, 0.1667, 0.446], ["Si", 0.3333, 0.5, 0.446], ["Si", 0.5, 0.8333, 0.446], ["Si", 0.5, 0.3333, 0.446], ["Si", 0.6667, 0.6667, 0.446], ["Si", 0.8333, 0.0, 0.446], ["Si", 0.6667, 0.1667, 0.446], ["Si", 0.8333, 0.5, 0.446], ["Si", 0.0, 0.8333, 0.446], ["Si", 0.0, 0.3333, 0.446], ["C", 1.0, 0.5, 0.432], ["C", 0.1667, 0.8333, 0.432], ["C", 0.0, 0.0, 0.432], ["C", 0.1667, 0.3333, 0.432], ["C", 0.3333, 0.6667, 0.432], ["C", 0.3333, 0.1667, 0.432], ["C", 0.5, 0.5, 0.432], ["C", 0.6667, 0.8333, 0.432], ["C", 0.5, 1.0, 0.432], ["C", 0.6667, 0.3333, 0.432], ["C", 0.8333, 0.6667, 0.432], ["C", 0.8333, 0.1667, 0.432], ["Si", 1.0, 0.5, 0.3895], ["Si", 0.1667, 0.8333, 0.3895], ["Si", 0.0, 0.0, 0.3895], ["Si", 0.1667, 0.3333, 0.3895], ["Si", 0.3333, 0.6667, 0.3895], ["Si", 0.3333, 0.1667, 0.3895], ["Si", 0.5, 0.5, 0.3895], ["Si", 0.6667, 0.8333, 0.3895], ["Si", 0.5, 1.0, 0.3895], ["Si", 0.6667, 0.3333, 0.3895], ["Si", 0.8333, 0.6667, 0.3895], ["Si", 0.8333, 0.1667, 0.3895], ["C", 0.1667, 0.6667, 0.3753], ["C", 0.3333, 0.0, 0.3753], ["C", 0.1667, 0.1667, 0.3753], ["C", 0.3333, 0.5, 0.3753], ["C", 0.5, 0.8333, 0.3753], ["C", 0.5, 0.3333, 0.3753], ["C", 0.6667, 0.6667, 0.3753], ["C", 0.8333, 0.0, 0.3753], ["C", 0.6667, 0.1667, 0.3753], ["C", 0.8333, 0.5, 0.3753], ["C", 0.0, 0.8333, 0.3753], ["C", 0.0, 0.3333, 0.3753], ["H", 0.1667, 0.6667, 0.3513], ["H", 0.3333, 0.0, 0.3513], ["H", 0.1667, 0.1667, 0.3513], ["H", 0.3333, 0.5, 0.3513], ["H", 0.5, 0.8333, 0.3513], ["H", 0.5, 0.3333, 0.3513], ["H", 0.6667, 0.6667, 0.3513], ["H", 0.8333, 0.0, 0.3513], ["H", 0.6667, 0.1667, 0.3513], ["H", 0.8333, 0.5, 0.3513], ["H", 0.0, 0.8333, 0.3513], ["H", 0.0, 0.3333, 0.3513], ["Si", 0.9968, 0.5017, 0.9982], ["Si", 0.1674, 0.8353, 0.9998], ["Si", 0.0012, 0.0049, 0.0007], ["Si", 0.1685, 0.3354, 0.0012], ["Si", 0.3327, 0.6668, 0.9989], ["Si", 0.3319, 0.1664, 0.0013], ["Si", 0.4998, 0.4967, 0.0012], ["Si", 0.6648, 0.8308, 0.9983], ["Si", 0.4967, 0.0008, 0.9983], ["Si", 0.6671, 0.3329, 0.0], ["Si", 0.8311, 0.6651, 0.0001], ["Si", 0.831, 0.1637, 0.9987], ["C", 0.1649, 0.6665, 0.0129], ["C", 0.3325, 0.0003, 0.0143], ["C", 0.1672, 0.168, 0.0152], ["C", 0.3348, 0.5015, 0.0144], ["C", 0.5001, 0.8352, 0.0126], ["C", 0.5002, 0.3311, 0.0145], ["C", 0.6656, 0.6659, 0.0139], ["C", 0.8312, 0.998, 0.0136], ["C", 0.6652, 0.1659, 0.0133], ["C", 0.8318, 0.4998, 0.014], ["C", 0.999, 0.834, 0.0132], ["C", 0.9987, 0.3346, 0.0125], ["Si", 0.1662, 0.6663, 0.0559], ["Si", 0.3334, 0.9999, 0.0566], ["Si", 0.1667, 0.1667, 0.0571], ["Si", 0.3337, 0.5006, 0.0566], ["Si", 0.5004, 0.8341, 0.0557], ["Si", 0.5001, 0.3326, 0.0568], ["Si", 0.6665, 0.6668, 0.0564], ["Si", 0.8323, 0.9993, 0.0561], ["Si", 0.6661, 0.1662, 0.056], ["Si", 0.8331, 0.4997, 0.0565], ["Si", 0.9997, 0.8333, 0.0562], ["Si", 0.9995, 0.3338, 0.0558], ["C", 0.1667, 0.5, 0.0706], ["C", 0.3333, 0.8333, 0.0706], ["C", 0.1667, 1.0, 0.0706], ["C", 0.3333, 0.3333, 0.0706], ["C", 0.5, 0.6667, 0.0706], ["C", 0.5, 0.1667, 0.0706], ["C", 0.6667, 0.5, 0.0706], ["C", 0.8333, 0.8333, 0.0706], ["C", 0.6667, 1.0, 0.0706], ["C", 0.8333, 0.3333, 0.0706], ["C", 0.0, 0.6667, 0.0706], ["C", 0.0, 0.1667, 0.0706], ["Si", 0.1667, 0.5, 0.1132], ["Si", 0.3333, 0.8333, 0.1132], ["Si", 0.1667, 1.0, 0.1132], ["Si", 0.3333, 0.3333, 0.1132], ["Si", 0.5, 0.6667, 0.1132], ["Si", 0.5, 0.1667, 0.1132], ["Si", 0.6667, 0.5, 0.1132], ["Si", 0.8333, 0.8333, 0.1132], ["Si", 0.6667, 1.0, 0.1132], ["Si", 0.8333, 0.3333, 0.1132], ["Si", 0.0, 0.6667, 0.1132], ["Si", 0.0, 0.1667, 0.1132], ["C", 0.1667, 0.6667, 0.1273], ["C", 0.3333, 0.0, 0.1273], ["C", 0.1667, 0.1667, 0.1273], ["C", 0.3333, 0.5, 0.1273], ["C", 0.5, 0.8333, 0.1273], ["C", 0.5, 0.3333, 0.1273], ["C", 0.6667, 0.6667, 0.1273], ["C", 0.8333, 0.0, 0.1273], ["C", 0.6667, 0.1667, 0.1273], ["C", 0.8333, 0.5, 0.1273], ["C", 0.0, 0.8333, 0.1273], ["C", 0.0, 0.3333, 0.1273], ["Si", 0.1667, 0.6667, 0.1697], ["Si", 0.3333, 0.0, 0.1697], ["Si", 0.1667, 0.1667, 0.1697], ["Si", 0.3333, 0.5, 0.1697], ["Si", 0.5, 0.8333, 0.1697], ["Si", 0.5, 0.3333, 0.1697], ["Si", 0.6667, 0.6667, 0.1697], ["Si", 0.8333, 0.0, 0.1697], ["Si", 0.6667, 0.1667, 0.1697], ["Si", 0.8333, 0.5, 0.1697], ["Si", 0.0, 0.8333, 0.1697], ["Si", 0.0, 0.3333, 0.1697], ["C", 1.0, 0.5, 0.1838], ["C", 0.1667, 0.8333, 0.1838], ["C", 0.0, 0.0, 0.1838], ["C", 0.1667, 0.3333, 0.1838], ["C", 0.3333, 0.6667, 0.1838], ["C", 0.3333, 0.1667, 0.1838], ["C", 0.5, 0.5, 0.1838], ["C", 0.6667, 0.8333, 0.1838], ["C", 0.5, 1.0, 0.1838], ["C", 0.6667, 0.3333, 0.1838], ["C", 0.8333, 0.6667, 0.1838], ["C", 0.8333, 0.1667, 0.1838], ["Si", 1.0, 0.5, 0.2263], ["Si", 0.1667, 0.8333, 0.2263], ["Si", 0.0, 0.0, 0.2263], ["Si", 0.1667, 0.3333, 0.2263], ["Si", 0.3333, 0.6667, 0.2263], ["Si", 0.3333, 0.1667, 0.2263], ["Si", 0.5, 0.5, 0.2263], ["Si", 0.6667, 0.8333, 0.2263], ["Si", 0.5, 1.0, 0.2263], ["Si", 0.6667, 0.3333, 0.2263], ["Si", 0.8333, 0.6667, 0.2263], ["Si", 0.8333, 0.1667, 0.2263], ["C", 0.1667, 0.6667, 0.2405], ["C", 0.3333, 0.0, 0.2405], ["C", 0.1667, 0.1667, 0.2405], ["C", 0.3333, 0.5, 0.2405], ["C", 0.5, 0.8333, 0.2405], ["C", 0.5, 0.3333, 0.2405], ["C", 0.6667, 0.6667, 0.2405], ["C", 0.8333, 0.0, 0.2405], ["C", 0.6667, 0.1667, 0.2405], ["C", 0.8333, 0.5, 0.2405], ["C", 0.0, 0.8333, 0.2405], ["C", 0.0, 0.3333, 0.2405], ["H", 0.1667, 0.6667, 0.2645], ["H", 0.3333, 0.0, 0.2645], ["H", 0.1667, 0.1667, 0.2645], ["H", 0.3333, 0.5, 0.2645], ["H", 0.5, 0.8333, 0.2645], ["H", 0.5, 0.3333, 0.2645], ["H", 0.6667, 0.6667, 0.2645], ["H", 0.8333, 0.0, 0.2645], ["H", 0.6667, 0.1667, 0.2645], ["H", 0.8333, 0.5, 0.2645], ["H", 0.0, 0.8333, 0.2645], ["H", 0.0, 0.3333, 0.2645], ["Ti", 0.162, 0.1913, 0.9384], ["Ti", 0.5772, 0.899, 0.8017], ["O", 0.6712, 0.3114, 0.6531], ["O", 0.6642, 0.9937, 0.7012], ["Ti", 0.2474, 0.5434, 0.8656], ["O", 0.1759, 0.3367, 0.6531], ["O", 0.2017, 0.5186, 0.7154], ["O", 0.8035, 0.4735, 0.7622], ["Ho", 0.681, 0.1608, 0.9306], ["Ti", 0.3477, 0.0195, 0.6797], ["Ti", 0.7089, 0.5895, 0.8769], ["O", 0.1399, 0.6254, 0.7663], ["O", 0.8518, 0.9771, 0.8895], ["Ho", 0.2421, 0.1352, 0.7451], ["Ho", 0.8154, 0.9909, 0.74], ["O", 0.0418, 0.2074, 0.9137], ["O", 0.0831, 0.5663, 0.8611], ["O", 0.9049, 0.2082, 0.7671], ["Ti", 0.6762, 0.6815, 0.6807], ["O", 0.6606, 0.4623, 0.9133], ["O", 0.364, 0.8368, 0.7031], ["O", 0.6647, 0.8127, 0.9612], ["O", 0.6636, 0.7062, 0.9044], ["O", 0.9254, 0.6891, 0.9083], ["Ho", 0.8134, 0.4908, 0.6832], ["O", 0.2852, 0.8879, 0.8999], ["O", 0.887, 0.2251, 0.853], ["O", 0.2309, 0.8834, 0.8402], ["O", 0.9017, 0.3948, 0.8122], ["O", 0.4846, 0.0122, 0.9612], ["O", 0.6681, 0.3376, 0.962], ["O", 0.4321, 0.5476, 0.7714], ["Ho", 0.4631, 0.6212, 0.9338], ["O", 0.9933, 0.6168, 0.7135], ["O", 0.5933, 0.748, 0.8219], ["O", 0.8396, 0.7551, 0.8555], ["O", 0.4998, 0.9912, 0.6528], ["O", 0.5031, 0.4816, 0.9642], ["O", 0.9755, 0.5118, 0.9613], ["Ho", 0.9856, 0.4259, 0.7423], ["O", 0.5159, 0.5209, 0.6541], ["Ti", 0.4556, 0.5293, 0.812], ["Ho", 0.5582, 0.4389, 0.7519], ["Ho", 0.3479, 0.2796, 0.8647], ["O", 0.0395, 0.1168, 0.7171], ["O", 0.3335, 0.1454, 0.6532], ["O", 0.387, 0.8388, 0.7886], ["Ti", 0.8066, 0.5005, 0.8028], ["O", 0.8361, 0.8456, 0.7011], ["O", 0.3477, 0.6736, 0.6533], ["O", 0.3525, 0.3412, 0.916], ["Ti", 0.303, 0.9861, 0.9356], ["O", 0.3319, 0.1699, 0.9634], ["O", 0.3693, 0.3363, 0.7222], ["Ho", 0.6278, 0.8412, 0.8706], ["O", 0.1132, 0.0853, 0.8589], ["O", 0.3981, 0.6663, 0.8891], ["O", 0.4963, 0.9121, 0.8417], ["Ho", 0.1777, 0.6922, 0.8136], ["O", 0.1819, 0.9734, 0.7065], ["Ho", 0.0233, 0.7567, 0.7539], ["Ti", 0.6891, 0.1641, 0.6813], ["O", 0.2028, 0.9476, 0.773], ["O", 0.7737, 0.4686, 0.8516], ["O", 0.3521, 0.3421, 0.8183], ["O", 0.1578, 0.0213, 0.9174], ["O", 0.6544, 0.5469, 0.7997], ["O", 0.5894, 0.0038, 0.894], ["Ti", 0.4357, 0.9907, 0.8709], ["O", 0.8132, 0.6635, 0.6532], ["O", 0.1807, 0.8534, 0.963], ["O", 0.1896, 0.8427, 0.6534], ["O", 0.0116, 0.023, 0.9638], ["O", 0.6376, 0.1094, 0.7988], ["Ti", 0.895, 0.404, 0.8641], ["O", 0.6698, 0.55, 0.707], ["O", 0.8181, 0.1522, 0.9627], ["O", 0.0056, 0.0094, 0.6515], ["Ho", 0.8124, 0.7977, 0.8078], ["O", 0.1849, 0.3572, 0.8693], ["Ti", 0.514, 0.8394, 0.6807], ["O", 0.8294, 0.6613, 0.9626], ["Ho", 0.166, 0.6569, 0.6823], ["O", 0.8505, 0.3782, 0.9043], ["O", 0.9917, 0.5122, 0.6526], ["O", 0.5364, 0.5157, 0.8587], ["Ho", 0.3708, 0.6964, 0.7482], ["O", 0.3367, 0.6626, 0.9629], ["Ho", 0.3935, 0.0538, 0.8026], ["Ti", 0.0201, 0.9838, 0.6905], ["O", 0.6101, 0.8577, 0.7633], ["O", 0.4436, 0.2259, 0.7704], ["Ho", 0.8534, 0.8497, 0.9328], ["O", 0.1803, 0.3293, 0.9648], ["O", 0.9565, 0.6859, 0.8033], ["O", 0.5149, 0.6883, 0.7022], ["O", 0.8967, 0.865, 0.7627], ["Ho", 0.0836, 0.8729, 0.8752], ["Ti", 0.9947, 0.1487, 0.8745], ["Ti", 0.5006, 0.3317, 0.9361], ["O", 0.505, 0.1382, 0.6993], ["Ho", 0.3277, 0.4448, 0.6875], ["O", 0.8138, 0.3052, 0.706], ["Ti", 0.8303, 0.1886, 0.8054], ["Ti", 0.856, 0.5338, 0.9343], ["O", 0.8018, 0.0038, 0.8137], ["O", 0.4717, 0.1656, 0.9161], ["O", 0.448, 0.1476, 0.8516], ["O", 0.8119, 0.1586, 0.6524], ["O", 0.3049, 0.5799, 0.8266], ["O", 0.6527, 0.8226, 0.6523]]}, "definitions": "The barrier for holes is the channel's valence edge less the insulator's, and that for electrons is the insulator's conduction edge less the channel's. By our own rule, the glass's valence edge passes over one filled level for every 20 anions, which in oxides usually puts it 0.2 to 0.7 eV under the highest, and with nitrogen can put it further. Its conduction edge passes over up to as many empty levels that are spread over fewer than ten atoms.", "run_times": ["r²SCAN and HSE06 on the channel's crystal in our DFT code (8 atoms): 8 s on 16 vCPUs (Intel Xeon).", "melt, quench and vibrations of the glass with PET-MAD, 6 runs (99 atoms): 982 to 1,122 s each on 4 vCPUs (Intel Xeon).", "r²SCAN relaxation of the glass in our DFT code, 6 runs (99 atoms): 205 to 442 s each on 16 vCPUs (AMD EPYC, Intel Xeon).", "levels of the glass in our DFT code, once with HSE06 and twice with dielectric-dependent PBE0, 6 runs (99 atoms): 241 to 452 s each on 16 vCPUs (AMD EPYC).", "melt and quench of the insulator on the channel with PET-MAD, 10 runs (279 atoms): 628 to 1,791 s each on 16 vCPUs (AMD EPYC, Intel Xeon).", "r²SCAN relaxation of the stack in our DFT code, 10 runs (375 atoms): 253 to 463 s each on 16 vCPUs (AMD EPYC, Intel Xeon)."]}